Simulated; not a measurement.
{"formula": "La2MnRhO6", "space_group": "C2/m", "property": "magnetic ordering temperature, exchange couplings and magnons", "method": {"name": "r²SCAN+U (U = 1.7 eV on Mn) fit to collinear orders' energies, with a classical Monte Carlo", "program": "The DFT code and UppASD 6.0.2", "known_error": "On oxides and fluorides with a U it was mostly too low, and came within a quarter of the measured ordering temperature for 7 of 9 in our first test but only 1 of 11 in a second, where it gave 0.1 to 2 times the measured one, and it was far too high for a ferromagnetic iodide."}, "notes": ["These values belong to the calculated collinear order, which may well not be the real one, and another order would have others.", "The couplings are from the energies of collinear orders, with the relaxed crystal held. 18 runs were made, in cells of up to 40 atoms. The k-meshes have 36 to 90 points.", "The model leaves out anisotropy, which can hold a collinear order against a small gain.", "The Curie–Weiss temperature is much rougher than an ordering temperature, and can have the wrong sign where couplings compete.", "A coupling's neighbours are the number of such pairs that an atom of its first site has, on average.", "With the same couplings, quantum spins S would have mean-field and Curie–Weiss temperatures (S + 1)/S times as large as these classical ones.", "With a U the couplings and magnons may still be too strong. Classical spins order too low, which can hide that in the temperature.", "The remaining notes are on the crystal's structure and ground state.", "In our tests on oxides, the gap in r²SCAN with a U missed measured ones by 0.5 eV on average, and was about as often too wide as too narrow.", "r²SCAN+U can choose the wrong magnetic order, or give one to a crystal that really has none."], "caution": "Some of these results are doubtful; see the notes after them.", "values": {"neel_temperature_K": null, "mean_field_temperature_K": null, "curie_weiss_temperature_K": 9.4, "model_keeps_the_order": false, "magnon_bandwidth_meV": null, "mean_spins_with_what_they_induce_μB": {"Mn": 4.0}, "chief_couplings": [{"pair": "Mn–Mn", "distance_Å": 5.42, "neighbours": 2, "spins": "parallel", "J_meV": -0.35}, {"pair": "Mn–Mn", "distance_Å": 5.58, "neighbours": 4, "spins": "opposed", "J_meV": -1.1}, {"pair": "Mn–Mn", "distance_Å": 5.71, "neighbours": 4, "spins": "opposed", "J_meV": -0.5}, {"pair": "Mn–Mn", "distance_Å": 7.76, "neighbours": 4, "spins": "parallel", "J_meV": 4.25}, {"pair": "Mn–Mn", "distance_Å": 8.21, "neighbours": 2, "spins": "parallel", "J_meV": -3.72}]}, "structure": {"cell": {"a": 9.762, "b": 5.416, "c": 5.552, "beta": 122.83}, "sites": [["La", "4i", 0.2519, 0, 0.761], ["Mn", "2a", 0, 0, 0], ["Rh", "2d", 0, 0.5, 0.5], ["O", "4i", 0.2546, 0, 0.3406], ["O", "8j", 0.053, 0.2471, 0.8118]], "relaxed_in": "r²SCAN+U (U = 1.7 eV on Mn)", "starting_structure": "a calculated one from the Alexandria database"}, "ground_state": {"method": "r²SCAN+U", "program": "dft", "energy_above_hull_meV_per_atom": 20, "magnetic_order": "antiferromagnetic"}, "notes_on_the_results": {"notes": ["They are fitted to E = −Σ J e·e over pairs of unit vectors, so a positive J favours parallel spins. There are 6 couplings, out to 8.2 Å, which take in those of longer bonds. Of the couplings, 1 is too small to tell from none, and taken as none. The fit misses the energies by 0.08 meV per spin, where those energies span 25 meV per spin. One of the orders lies 5.0 meV per spin below the calculated order.", "All of one atom's couplings add up to: Mn +15.3 meV. In such a sum each counts as positive where it favours this order. In the model, parallel spins lie 6.4 meV per spin above this order, with the structure held.", "Cooled in UppASD, the model ends in a spiral or canted state, 4.9 meV per spin below this order. That gain is 39.3% of the cooled state's energy. In that state the Mn–Mn pairs at 5.58 Å that are opposed in this order have a mean cosine of 0.00, and the Mn–Mn pairs at 8.21 Å that are parallel in this order have a mean cosine of −1.00.", "In a classical Monte Carlo (UppASD) the cooled state orders at 71 K, against 97 K in mean field. Since that state isn't the collinear order that was calculated, neither of its temperatures is given as a value. In one direction the order has next to no stiffness, so the Monte Carlo's figure depends much on the shape of the sample that was simulated, and isn't given as a value.", "The remaining notes are on the crystal's structure and ground state.", "Another structure of this formula, one from the Materials Project in space group P2_1/c, lies 6 meV per atom below the crystal."]}, "run_times": {"this_property": ["r²SCAN+U single point, 18 runs (spin-polarised): from 11 s (20 atoms, 81 k-points) to 41 s (40 atoms, 54 k-points) on 16 vCPUs (AMD EPYC), summing to 6.1 min.", "UppASD, classical Heisenberg Monte Carlo temperature scan with the model's ground state (2 spins and 16 couplings per cell, supercells of some thousands of spins): 18 s on 16 vCPUs (Intel Xeon).", "Together these used 1.7 vCPU-hours."]}}